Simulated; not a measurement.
{"what": "Modifying a surface, as before an etch: O replaced by S, on bare α-MoO₃(010)", "coverage": "7 exchanges in the cell, which is 5.4 per nm², or 7/9 for each (1×1) cell of the unreconstructed face", "series": "The coverage changes, through 1, 2, 4, 7, 9 and 14 in the cell.", "method": "Plane-wave PAW DFT in our DFT code, with a smooth cutoff centred on 570 eV, a Γ-centred 2×2 mesh, a dipole correction, and Gaussian smearing of 0.02 eV, extrapolated to zero. Slabs and gases were relaxed in r²SCAN+rVV10. RPBE, rev-vdW-DF2 and HSE06 are single points on the r²SCAN+rVV10 structures and lattice, and of those only rev-vdW-DF2 has dispersion. The cell keeps the untreated lattice, so a modified layer can be strained. Energies have no zero-point, thermal or spin–orbit terms, and none is a barrier. Each slab's energy had a search for lower electronic states, spin-polarised ones included (a lighter one in HSE06). Each gas is the lowest of a few shapes, in each functional's own lowest spin, which needn't be the measured ground state.", "starting_surface": "Mo₁₈O₅₄, over 129.2 Å². The slab was cut from the bulk crystal, with one double layer of octahedra, of which the lower Mo and two in three of their O are held. The face's indices are those of the setting Pbnm. The slab is one sheet, which is too thin for a step that removes Mo.", "search": "Basin hopping with short anneals, on the learned potentials PET-MAD-XS and PET-MAD-S (1.6), which have no spin, tried 6,745 structures, with the added atoms on the surface, in its bonds and beneath it. The surface's own atoms could move, but none was added or lost beyond the exchange, which fixes only the net composition. A structure didn't count if a molecule had come off, if two like added atoms had bonded, if one lay among the held atoms, or if it stood over 6 Å above the starting top. DFT calculated 16 of them and relaxed 3, with PET-MAD-S choosing the optimiser's steps. The lowest in this cell needn't be the real surface's form, nor one that it can reach.", "known_errors": "This surface's values haven't been checked against measurements. On elemental metals, r²SCAN+rVV10 overbound 14 measured adatoms by a mean 12% of their bonds (0.41 eV), and RPBE erred by 5%. Against nine measured enthalpies of reactions among main-group gases, the bare electronic energies were off by a mean 2% (0.16 eV) in r²SCAN+rVV10, 8% in RPBE, 5% in rev-vdW-DF2 and 2% in HSE06. Against four of tungsten's fluorides, which also lack spin–orbit coupling, r²SCAN+rVV10 overbound by a mean 7% (0.9 eV). Removal energies haven't been checked against measurements, and aren't etch rates. They can jump by several eV between coverages, with how well the hole heals. Of about 1,600 whose remaining atoms another calculation also reached, a fifth were over 10% lower with the rest in its lowest known form. RPBE's removal energies can be far below the others'. In one test each on Si, TiN and HfO₂, relaxing the slabs in RPBE at its own volume raised them by 1, 5 and 19% (up to 0.65 eV), which closed under a fifth of that difference. A second search, twice as hard and from another seed, ended over 0.05 eV a cell above or below the first in 3 of 78 plain overlayers, and in 33 of 76 rebuilt layers. Those 33 differed by a median 3% of the mean reaction energy (0.04 eV), and four by over 10%. On the same structures and one k-point, VASP differed from our DFT code by a mean 0.7% in both 173 reaction energies (0.01 eV) and 100 removal energies (0.03 eV).", "lowest_structure_in_r²SCAN+rVV10": "The added atoms lie on the surface, and break none of its back bonds.", "reaction_energies_eV (negative is downhill)": [{"reaction": "O(surface) + H₂S(g) → S(surface) + H₂O(g)", "mean_from_the_starting_surface": {"r²SCAN+rVV10": -0.12, "RPBE": 0.08, "rev-vdW-DF2": -0.15, "HSE06": -0.05}, "methods_on_its_sign": "they disagree, though the two with dispersion agree", "mean_from_4_to_7_in_the_cell": {"r²SCAN+rVV10": -0.11, "RPBE": 0.1, "rev-vdW-DF2": -0.14, "HSE06": -0.04}}, {"reaction": "O(surface) + 1/2 S₂(g) → S(surface) + 1/2 O₂(g)", "mean_from_the_starting_surface": {"r²SCAN+rVV10": 1.54, "RPBE": 1.67, "rev-vdW-DF2": 1.51, "HSE06": 1.62}, "methods_on_its_sign": "they agree"}], "the_modified_layer": {"about": "All in r²SCAN+rVV10, as means over each group. For the surface's own atoms, two numbers are the values before and after the modification. Bonds are judged by distance. A back bond joins two of the starting surface's atoms, other than H and terminal groups, and counts as broken once it's 25% longer or another atom has gone into it. ICOHP (more negative for a stronger covalent bond, and not a bond energy) and the bond order ICOBI come from our DFT code's own, still provisional projection, and compare only between bonds of the same elements. Bader's charges are left out where their basins are in doubt. Löwdin's depend on the projection, and show only trends.", "added_atoms": [{"atoms": "7 S, bonded to 1 Mo", "height_over_those_Å": 2.1, "Bader_charge_e": -0.41, "Löwdin_charge_e": -0.12, "S–Mo": {"length_Å": 2.111, "ICOHP_eV": -7.76, "ICOBI": 1.98}}], "lowest_and_highest_added_atom_over_the_starting_top_Å": [0.42, 0.43], "mean_distance_to_the_nearest_like_added_atom_Å": {"S": 3.68}, "the_surface's_atoms": [{"atoms": "7 Mo, bonded to 1 S of the added atoms", "rise_Å": -0.01, "Bader_charge_e": [2.8, 2.47], "change_of_Löwdin_charge_e": -0.28, "back_bonds_an_atom": {"before": 4.0, "kept": 4.0, "new": {"O": 0.3}}, "kept_back_bonds": {"to": "O", "length_Å": [1.952, 1.949], "ICOHP_eV": [-5.58, -5.7], "ICOBI": [0.773, 0.788]}}], "broken_back_bonds_in_the_cell": 0}, "levels_eV": {"about": "The edges are the highest filled and lowest empty levels on the mesh, from the vacuum over the top face. The whole slab's are often states of its untreated back, so the upper half's take only levels with a third or more of their weight above about the starting slab's middle, and can jump by 1 eV or more as a level crosses that share. They are a thin slab's, which may be surface states, and aren't the bulk's ionisation energy or electron affinity.", "edges": {"r²SCAN+rVV10": {"before": {"whole_slab": [-8.9, -6.58], "upper_half": [-8.9, -6.58]}, "after": {"whole_slab": [-7.46, -5.71], "upper_half": [-7.46, -5.48]}}, "HSE06": {"before": {"whole_slab": [-9.62, -6.35], "upper_half": [-9.62, -6.35]}, "after": {"whole_slab": [-7.86, -5.34], "upper_half": [-7.86, -5.15]}}}, "rise_of_the_vacuum_level_over_the_held_atoms'_potential": {"r²SCAN+rVV10": -0.84, "RPBE": -0.78, "rev-vdW-DF2": -0.89, "HSE06": -0.97}}, "other_structures": {"others_that_r²SCAN+rVV10_relaxed_to_within_0.01_to_0.2_eV_a_cell": 0, "some_with_other_sites_or_bonds (which needn't be the next lowest)": [{"r²SCAN+rVV10_energy_above_this_one_eV_a_cell": 0.38, "added_atoms": "7 S bonded to 1 Mo. Broken bonds of the surface's own: 1."}]}, "structure": {"about": "Relaxed in r²SCAN+rVV10, in Cartesian Å, and without its 36 deepest atoms.", "cell": [[11.036, 0.0, 0.0], [0.0, 11.71, 0.0], [0.0, 0.0, 26.0]], "added": ["S 4.60 0.11 8.66", "S 0.90 0.11 8.66", "S 4.60 4.02 8.66", "S 0.91 4.02 8.66", "S 8.27 7.92 8.65", "S 0.92 7.91 8.65", "S 4.58 7.91 8.65"], "others": ["O 8.27 4.10 8.21", "O 8.27 0.09 8.21", "Mo 4.60 0.30 6.56", "Mo 0.91 0.30 6.56", "Mo 8.27 8.12 6.55", "Mo 4.59 4.21 6.55", "Mo 0.91 4.21 6.55", "Mo 8.27 0.30 6.55", "Mo 8.27 4.22 6.55", "Mo 4.59 8.12 6.54", "Mo 0.91 8.12 6.54", "O 8.27 2.04 6.37", "O 4.60 2.04 6.35", "O 0.90 2.04 6.35", "O 0.91 9.85 6.35", "O 4.60 9.85 6.35", "O 0.91 5.94 6.34", "O 4.59 5.94 6.34", "O 8.27 9.84 6.32", "O 8.27 5.95 6.30", "O 2.75 11.71 6.06", "O 2.75 3.89 6.06", "O 6.43 7.79 6.05", "O 10.11 7.79 6.05", "O 2.75 7.80 6.05", "O 6.44 3.90 6.02", "O 10.11 3.90 6.02", "O 6.44 0.00 6.02", "O 10.11 0.00 6.02"]}, "beyond_DFT": {"method": "The RPA is exact exchange and the random-phase approximation's correlation on PBEsol's orbitals, in our DFT code, as single points without spin on the r²SCAN+rVV10 structures, and rSE adds renormalised single excitations. The slabs have one shifted k-point, or 2×2 where that needed a large correction, and 10 Å or more of vacuum, and the response a cutoff of 200 eV, with our DFT code's own corrections for the mesh and that cutoff. A 2×2 mesh moved three such energies by at most 2%, and six with large corrections by 1 to 22% (about 0.02 eV at most). 400 eV moved three on Si(100) by about 1%. These values haven't been checked against measurements.", "k_mesh": "1×1", "reaction": "O(surface) + H₂S(g) → S(surface) + H₂O(g)", "mean_from_the_starting_surface_eV": {"RPA": -0.22, "RPA+rSE": -0.0}, "doubts": ["rSE may overbind on a metal with an empty d shell: against 13 measured adsorptions on TiO₂ it did so by a mean 29% (0.23 eV), where the plain RPA erred by 8%."]}, "run_times": ["r²SCAN+rVV10 relaxation of the starting surface in our DFT code, with other functionals' single points (72 atoms): 564 s on 16 vCPUs (AMD EPYC).", "r²SCAN+rVV10 relaxations of a gas in our DFT code, with other functionals' single points, 4 runs (2 to 3 atoms): 143 to 800 s each on 8 vCPUs (AMD EPYC).", "relaxations with the treatment undone, on the learned potential PET-MAD-S (1.6): 97 s on 16 vCPUs (AMD EPYC).", "HSE06 single points in our DFT code, from r²SCAN+rVV10's states (72 atoms): 723 s on 32 vCPUs (AMD EPYC 9755).", "basin hopping on the learned potentials PET-MAD-XS and PET-MAD-S (1.6), 2 runs (72 atoms): 700 to 1,204 s each on 16 vCPUs (AMD EPYC, Intel Xeon).", "r²SCAN+rVV10 relaxations of a coverage's candidates in our DFT code, with other functionals' single points (72 atoms): 2,117 s on 16 vCPUs (Intel Xeon).", "HSE06 single points in our DFT code, from r²SCAN+rVV10's states (72 atoms): 36 s on one H100.", "the RPA on PBEsol's orbitals, in our DFT code, 4 runs (3 to 72 atoms): 13 to 48 s each on one H100."]}